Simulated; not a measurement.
{"formula": "Cu2CdSnSe4", "space_group": "I-42m", "property": "point defect", "of": {"defect": "Cu on Cd's site"}, "method": {"name": "HSE06 supercell at one k-point, with the atoms held where r²SCAN left them after a search in PBEsol, and corrected for its size", "program": "VASP 6.6.1, with our DFT code for the band gap and the permittivities, our DFT code for the step to the valence-band top, and pydefect 0.10.1 for the correction", "known_error": "This sort of defect wasn't checked systematically, but donors' levels deeper than 0.1 eV were 0.3 eV from measured ones on average, and anion vacancies' 0.5 eV; those tests had no host whose gap r²SCAN closes. Any check of this hybrid's levels against measurement, here or in the notes, used r²SCAN's step from the supercell's highest filled level to the valence-band top. None was repeated with the hybrid's own step, which is used here. That step is calculated in our DFT code, and is taken to be the same in VASP."}, "notes": ["Charges from +1 to −3 were calculated, in a supercell of 48 atoms whose images lie 10.9 Å apart. There, at one mean-value k-point, away from Γ, VASP relaxed 13 defect structures with PBEsol, and then, with r²SCAN, the best at each charge that the defect held. A relaxation stops, often at its first step in the second functional, once it is predicted to gain under 4 meV more in the first or 8 meV in the second, and that gain is counted. One that runs out of steps may have up to 50 meV left. The size correction (after Kumagai and Oba) uses a static permittivity of 17.0 to 19.5 by axis, from our DFT code's perturbation theory with r²SCAN. That functional gives this crystal next to no gap, so the permittivity is a rough one, from a coarse k-mesh that avoids the points of high symmetry.", "Where Cu has a partly filled d or f shell, its levels are less sure, since its structures and spins are r²SCAN's, and a hybrid too can misplace such a shell.", "Only the nearest neighbours are listed, so longer bonds may be left out.", "The values leave out spin–orbit coupling.", "The remaining notes are on the crystal's structure and ground state.", "r²SCAN puts Cu's and Ag's filled d levels too high, so such a compound's gap is typically 0.6 to 1.1 eV too narrow, and can close."], "caution": "Some of these results are doubtful; see the notes after them.", "structure": {"cell": {"a": 5.853, "c": 11.467}, "sites": [["Cu", "4d", 0, 0.5, 0.25], ["Cd", "2a", 0, 0, 0], ["Sn", "2b", 0, 0, 0.5], ["Se", "8i", 0.2441, 0.2441, 0.3595]], "relaxed_in": "r²SCAN", "starting_structure": "a measured one from the Crystallography Open Database"}, "values": {"host_band_gap_eV": 0.61, "stable_charges": [0, -1], "transition_levels": [{"charges": "0/-1", "above_valence_band_eV": null, "below_conduction_band_eV": null}]}, "ground_state": {"method": "r²SCAN", "program": "our DFT code", "energy_above_hull_meV_per_atom": 7, "magnetic_order": "none"}, "notes_on_the_results": {"notes": ["VASP then ran HSE06 on two of the defect's structures and on the perfect cell, with the atoms held. Those are the states that were stable in r²SCAN or might become so, and the hybrid hasn't tested any other charge. The valence-band top is the perfect cell's highest level, moved by HSE06's own step from its k-point to the true top, and the gap of 0.6 eV is HSE06's by our DFT code. The step from the perfect cell's highest filled level to the valence-band top is 0.17 eV, by two HSE06 runs in our DFT code on r²SCAN's structures: the perfect supercell at its one k-point, and the crystal's own cell on a k-mesh. Having only one k-point shifts that level, usually downwards through the exact exchange, and counting the step from it cancels that error.", "A carrier is widely spread in the hybrid. In so small a cell its exchange with itself and the size correction then make its level too deep, so that isn't settled. In our tests such acceptors came out 0.15 to 0.35 eV deeper than measured.", "As the Fermi level rises through the gap, the defect's charge goes from 0 to −1. (0/−1) isn't settled, and came out 0.15 eV above the valence-band top and 0.45 eV below the conduction-band bottom. No positive state was found to be stable in the gap.", "Counting from the valence-band top, the study from r²SCAN's energies, in the same gap, has (0/−1) shallow, about 0.036 eV from the valence-band top by a hydrogen-like model.", "At a charge of −1, it has 4 Se at 2.45 Å, where Cd had 4 Se at 2.66 Å. At a charge of 0, with one unpaired electron, it has 4 Se at 2.44 Å, where Cd had 4 Se at 2.66 Å.", "At a charge of 0 a carrier has a wide orbital, which in so small a cell gains up to 0.11 eV too much by exchange with itself, so it may be bound that much less."]}, "run_times": {"this_property": ["Our DFT code, r²SCAN single point (8 atoms, 75 k-points): 9 s on 4 vCPUs (AMD EPYC).", "Our DFT code, HSE06 single point with band energies, 2 runs (8 atoms, 75 k-points): 44 s (bands at 2 k-points) and 60 s (bands at 3 k-points) on 16 vCPUs (AMD EPYC).", "Our DFT code, HSE06 single point (8 atoms, 75 k-points): 31 s on 16 vCPUs (AMD EPYC).", "Our DFT code, r²SCAN single point with band energies (8 atoms, 5×5×5 k-mesh, bands at 4 k-points): 32 s on 4 vCPUs (Intel Xeon).", "Our DFT code, r²SCAN DFPT permittivity and Born charges with their ground state (8 atoms, 75 k-points): 49 min on 4 vCPUs (Intel Xeon).", "Our DFT code, r²SCAN DFPT Γ-point phonons with their ground state (8 atoms, 75 k-points): 12 min on 16 vCPUs (AMD EPYC).", "pydefect, finite-size charge corrections, 13 runs: 2 to 3 s each on 4 vCPUs, summing to 27 s.", "Our DFT code, HSE06 single point of the perfect supercell for the step to the valence-band top (48 atoms, 1 k-point): 50 s on 16 vCPUs (Intel Xeon).", "Our DFT code, HSE06 single point with band edges for the step to the valence-band top (8 atoms, 125 k-points): 50 s on 16 vCPUs (Intel Xeon).", "Its runs, timed or not, include those on the perfect crystal, and the semilocal search for the defect's structures."]}}